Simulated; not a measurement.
{"material": "amorphous SiO₂/largely crystalline HfO₂ with an oxide layer of 50% B and 50% Y", "family": "dipole layers between amorphous silica and largely crystalline hafnia", "design": {"dopant": "B", "codopant": "Y", "share": 50}, "added_cations_1e14_per_cm2": {"B": 3.63, "Y": 3.63}, "method": "Learned potentials made this structure. NEP89 quenched the two films, and PET-MAD relaxed them, and then, with every mass set to 25 u, melted the middle of the stack at 5000 K, held it at 3200 K for 4.5 ps, cooled it to 1400 K in 9 ps and then to 100 K, and relaxed it. r²SCAN at 500 eV (PAW, Γ point, dipole correction) then relaxed it for up to 12 steps, towards 0.12 eV/Å. Atoms tagged 0 stayed where the potentials put them, and those tagged 2 moved as one body. The undoped stacks' and crystalline oxides' values were calculated beforehand in the DFT code, with the same PAW files. A threshold shift is the vacuum step of a blank, which is the same stack with a layer of HfO₂, less this stack's.", "check_against_measurements": "This method missed its check: for six elements, differences between mean shifts were 0.32 V off, where 0.25 was allowed and predicting no change gives 0.44. That supports a large change's direction, and not its size. The other quantities are unchecked. No measured shift was compared for B. Measured with Y alone, in other stacks: −0.14 V for 0.1 nm of its oxide, and −0.22 V for 0.7 nm (Zheng et al., IEEE Transactions on Electron Devices, 2022).", "limits": "There is no silicon channel, gate metal or fixed charge, and the layer was put at the interface by hand. The potentials have no explicit long-range electrostatics. PET-MAD's energies favour large dipoles more than r²SCAN's do, so it probably exaggerates differences between layers. The slab's free faces can set its gap. The melt's height is fixed by an assumed volume for each oxide, which the added thickness mostly repeats.", "note": "This is one small glass. Its step scatters from glass to glass by 0.6 to 1.2 V, depending on the layer, so only the mean of many is a prediction. A state's shares are as the DFT code divides it among the atoms, and another division would give other shares.", "zero_of_the_shifts": "The blank only adds HfO₂ to HfO₂, which should shift nothing, yet its vacuum step lies 0.26 ± 0.05 V from that of the stack with no layer, for an unknown cause. So the zero of these shifts is unsure by about that much, and those from the blank were mostly more negative than the measured ones. This layer's mean shift is negative from the blank and positive from the stack with no layer, so the calculation doesn't show which way it moves a threshold.", "threshold_shift_of_all_cells_V": {"mean": -0.194, "standard_error": 0.08, "cells": 128, "mean_from_the_stack_with_no_layer": 0.071}, "r2SCAN": {"vacuum_step_hafnia_less_silica_eV": -1.706, "slab_gap_eV": 3.907, "highest_filled_state_shares": {"O": 0.95, "Si": 0.04, "Hf": 0.0, "B": 0.0, "Y": 0.01}, "lowest_empty_state_shares": {"O": 0.47, "Si": 0.0, "Hf": 0.46, "B": 0.02, "Y": 0.06}, "threshold_shift_V": 0.355, "largest_force_left_eV_per_angstrom": 0.86, "dopants": {"B": {"effective_coordination_number": 2.72, "oxygen_bond_angstrom": 1.344, "share_of_its_oxygens_on_Si": 0.3, "share_of_its_oxygens_on_Hf": 0.3}, "Y": {"effective_coordination_number": 5.24, "oxygen_bond_angstrom": 2.245, "share_of_its_oxygens_on_Si": 0.19, "share_of_its_oxygens_on_Hf": 0.67}}, "Si_O_Si_bridges": 45, "oxygens_on_one_Si": 6, "O_O_bonds": 0}, "structure_from_the_learned_potentials": {"cell_angstrom": [10.5, 10.5, 29.0], "elements": "O O O O Si O O Si O Si O Si O O O O O Si Si O O Si Si Si O Si O O O Si O O O Si Si O O O Si O Si O O Si O Si O O Si O O O O O Si O O O O O O Si O Si Si O O O Si O O Si O O Hf O O O O O Hf O Hf Hf O O O Hf Hf O Hf Hf O O Hf Hf O O O O O O O O O Hf O O Hf Hf O O O O O O O Hf O O O Hf Hf Hf O Hf Hf O O O Hf O O O Hf O O O Hf O Hf O Hf O B Y O B Y O O O Y O O O O O O O B Y O B", "tags": "11101010110011101010101001111111010100000111000000000001100111001111000111221212221211212222211111112212122121221211212111211122221221122111212211111111111111111111", "positions_angstrom": [[4.689, 5.982, 16.508], [7.86, 8.241, 9.903], [9.776, 2.553, 12.001], [5.884, 2.443, 5.592], [0.29, 1.72, 12.904], [0.564, 1.267, 5.506], [7.258, 2.044, 12.301], [8.22, 1.629, 8.392], [8.869, 6.01, 9.399], [4.072, 5.178, 10.394], [4.979, 0.571, 7.357], [3.121, 4.092, 7.774], [6.638, 10.09, 11.413], [0.857, 9.507, 9.77], [8.873, 6.425, 12.166], [8.508, 2.124, 5.352], [9.15, 10.388, 10.627], [9.2, 8.319, 5.969], [1.659, 8.306, 9.118], [8.0, 7.351, 5.363], [5.551, 1.252, 9.654], [5.835, 0.018, 8.61], [8.063, 9.293, 11.176], [1.862, 1.843, 8.869], [3.276, 1.653, 5.723], [4.519, 7.777, 9.129], [8.346, 2.132, 9.865], [3.204, 5.006, 9.058], [0.201, 4.977, 11.053], [1.392, 6.044, 11.273], [8.052, 4.281, 11.174], [1.221, 7.002, 9.98], [7.012, 6.582, 7.64], [9.112, 5.479, 10.925], [3.934, 6.487, 6.261], [3.189, 8.548, 9.596], [9.583, 1.3, 7.588], [5.411, 6.386, 5.567], [4.66, 1.943, 6.541], [0.157, 7.94, 5.32], [6.974, 6.236, 6.038], [0.837, 0.447, 12.067], [3.066, 1.966, 9.932], [8.335, 2.728, 11.328], [1.915, 0.639, 7.777], [9.534, 1.0, 5.985], [1.792, 3.168, 7.906], [2.84, 7.321, 5.402], [8.152, 7.243, 8.6], [7.395, 0.229, 8.204], [2.162, 9.77, 5.516], [4.149, 7.168, 7.703], [7.429, 4.682, 5.72], [3.195, 5.057, 6.486], [1.643, 8.293, 5.899], [4.738, 1.455, 11.998], [4.954, 6.549, 10.14], [9.048, 9.944, 5.718], [7.467, 2.858, 7.634], [8.566, 8.943, 12.654], [4.852, 3.772, 10.666], [6.193, 0.81, 12.4], [4.41, 3.12, 7.63], [1.981, 0.748, 6.132], [4.544, 2.148, 10.545], [0.561, 1.584, 9.772], [5.577, 8.981, 8.947], [1.156, 6.803, 12.766], [7.337, 3.072, 6.026], [9.196, 7.953, 7.572], [1.437, 8.235, 7.496], [0.213, 0.215, 10.568], [3.938, 3.31, 20.061], [0.661, 8.466, 20.056], [2.236, 0.452, 23.252], [0.484, 6.85, 23.677], [3.88, 9.422, 18.013], [2.24, 9.698, 21.668], [3.987, 0.563, 19.856], [5.737, 9.706, 21.665], [9.236, 0.453, 23.25], [5.737, 7.179, 21.866], [3.873, 1.917, 18.359], [5.736, 0.456, 23.249], [8.846, 0.896, 18.807], [7.292, 1.731, 16.178], [5.736, 1.929, 21.859], [5.684, 4.511, 19.6], [7.488, 8.292, 22.148], [7.487, 4.41, 23.622], [5.736, 5.705, 23.254], [0.488, 3.038, 22.15], [3.988, 4.409, 23.625], [8.895, 3.467, 17.786], [7.372, 2.006, 18.169], [2.334, 4.652, 19.466], [5.762, 7.877, 18.128], [7.557, 8.79, 19.866], [9.063, 7.046, 15.974], [1.949, 6.09, 18.107], [0.487, 4.408, 23.622], [9.237, 7.174, 21.856], [7.446, 3.19, 20.014], [7.49, 6.852, 23.676], [4.08, 1.336, 16.325], [7.488, 3.042, 22.148], [2.237, 7.171, 21.862], [2.146, 0.698, 17.913], [3.986, 8.29, 22.152], [0.333, 7.168, 17.086], [7.487, 9.66, 23.624], [0.485, 9.658, 23.619], [7.273, 5.673, 19.237], [2.237, 1.921, 21.861], [1.094, 10.483, 15.255], [3.837, 8.299, 20.051], [3.985, 6.851, 23.68], [9.039, 4.606, 19.491], [9.238, 1.924, 21.861], [1.928, 8.441, 17.283], [0.624, 0.48, 19.872], [9.527, 9.68, 19.59], [3.986, 3.042, 22.15], [5.7, 0.352, 15.816], [6.107, 0.374, 18.052], [2.281, 9.798, 19.537], [2.236, 5.702, 23.254], [5.736, 4.457, 21.667], [3.986, 1.601, 23.676], [3.988, 9.66, 23.626], [3.769, 7.309, 17.972], [7.486, 1.603, 23.674], [9.234, 9.702, 21.666], [0.429, 3.717, 19.905], [5.513, 9.475, 19.422], [9.238, 4.451, 21.664], [0.487, 1.599, 23.68], [2.352, 3.237, 18.094], [2.769, 10.053, 16.296], [9.764, 6.113, 18.492], [9.236, 5.704, 23.248], [10.307, 4.219, 14.455], [0.488, 8.288, 22.148], [2.239, 4.45, 21.669], [5.709, 5.347, 16.087], [7.85, 7.335, 17.887], [4.428, 9.349, 15.48], [1.497, 6.235, 14.026], [0.387, 2.018, 18.374], [4.152, 5.766, 19.319], [10.313, 1.754, 16.318], [9.643, 8.711, 17.845], [8.729, 3.242, 15.481], [1.076, 6.964, 15.083], [6.792, 4.804, 15.741], [9.859, 1.227, 14.164], [2.905, 5.483, 11.477], [2.015, 4.966, 14.066], [1.436, 2.724, 13.489], [5.581, 3.141, 18.113], [0.127, 0.925, 15.301], [9.532, 7.475, 13.797], [6.142, 0.42, 13.942], [1.062, 3.957, 14.021]]}, "structure_after_r2SCAN": {"cell_angstrom": [10.5, 10.5, 29.0], "elements": "O O O O Si O O Si O Si O Si O O O O O Si Si O O Si Si Si O Si O O O Si O O O Si Si O O O Si O Si O O Si O Si O O Si O O O O O Si O O O O O O Si O Si Si O O O Si O O Si O O Hf O O O O O Hf O Hf Hf O O O Hf Hf O Hf Hf O O Hf Hf O O O O O O O O O Hf O O Hf Hf O O O O O O O Hf O O O Hf Hf Hf O Hf Hf O O O Hf O O O Hf O O O Hf O Hf O Hf O B Y O B Y O O O Y O O O O O O O B Y O B", "tags": "11101010110011101010101001111111010100000111000000000001100111001111000111221212221211212222211111112212122121221211212111211122221221122111212211111111111111111111", "positions_angstrom": [[3.778, 5.43, 16.227], [7.843, 8.232, 9.88], [9.799, 2.473, 12.088], [5.884, 2.443, 5.592], [0.255, 1.477, 12.909], [0.564, 1.267, 5.506], [7.31, 1.926, 12.424], [8.22, 1.629, 8.392], [8.843, 5.975, 9.383], [4.063, 5.187, 10.388], [4.979, 0.571, 7.357], [3.121, 4.092, 7.774], [6.601, 10.115, 11.278], [0.774, 9.454, 9.673], [8.959, 6.382, 12.099], [8.508, 2.124, 5.352], [9.151, 10.36, 10.677], [9.2, 8.319, 5.969], [1.643, 8.259, 9.114], [8.0, 7.351, 5.363], [5.55, 1.283, 9.622], [5.835, 0.018, 8.61], [8.013, 9.278, 11.146], [1.862, 1.843, 8.869], [3.276, 1.653, 5.723], [4.499, 7.786, 9.13], [8.34, 2.079, 9.899], [3.19, 5.011, 9.056], [0.211, 4.873, 10.964], [1.37, 5.958, 11.279], [8.078, 4.198, 11.207], [1.221, 6.98, 10.028], [7.012, 6.582, 7.64], [9.127, 5.401, 10.884], [3.934, 6.487, 6.261], [3.162, 8.546, 9.597], [9.583, 1.3, 7.588], [5.411, 6.386, 5.567], [4.66, 1.943, 6.541], [0.157, 7.94, 5.32], [6.974, 6.236, 6.038], [0.905, 0.328, 11.979], [3.058, 1.987, 9.936], [8.356, 2.641, 11.384], [1.915, 0.639, 7.777], [9.534, 1.0, 5.985], [1.792, 3.168, 7.906], [2.84, 7.321, 5.402], [8.152, 7.243, 8.6], [7.395, 0.229, 8.204], [2.162, 9.77, 5.516], [4.149, 7.168, 7.703], [7.429, 4.682, 5.72], [3.195, 5.057, 6.486], [1.643, 8.293, 5.899], [4.754, 1.518, 11.969], [4.928, 6.566, 10.15], [9.048, 9.944, 5.718], [7.467, 2.858, 7.634], [8.397, 8.875, 12.639], [4.874, 3.796, 10.63], [6.138, 0.741, 12.358], [4.41, 3.12, 7.63], [1.981, 0.748, 6.132], [4.552, 2.183, 10.508], [0.553, 1.569, 9.764], [5.552, 8.987, 8.941], [1.111, 6.633, 12.805], [7.337, 3.072, 6.026], [9.196, 7.953, 7.572], [1.437, 8.235, 7.496], [0.208, 0.166, 10.503], [3.394, 2.553, 19.888], [0.068, 7.719, 19.892], [1.688, -0.291, 23.076], [-0.065, 6.108, 23.5], [3.484, 8.665, 17.67], [1.691, 8.956, 21.492], [3.492, -0.21, 19.582], [5.189, 8.963, 21.488], [8.687, -0.29, 23.074], [5.188, 6.436, 21.689], [3.322, 1.221, 18.175], [5.188, -0.287, 23.072], [8.298, 0.183, 18.689], [6.774, 1.256, 15.994], [5.188, 1.186, 21.682], [5.17, 3.775, 19.432], [6.939, 7.55, 21.972], [6.939, 3.668, 23.445], [5.188, 4.962, 23.077], [-0.06, 2.295, 21.974], [3.439, 3.667, 23.448], [8.444, 2.706, 17.627], [6.862, 1.304, 17.98], [1.79, 3.897, 19.314], [5.222, 7.032, 17.999], [6.986, 8.079, 19.719], [8.78, 6.519, 15.659], [1.386, 5.387, 18.028], [-0.062, 3.665, 23.445], [8.689, 6.431, 21.679], [6.917, 2.459, 19.828], [6.941, 6.11, 23.499], [3.526, 0.66, 16.147], [6.939, 2.3, 21.971], [1.688, 6.428, 21.686], [1.646, -0.019, 17.702], [3.437, 7.548, 21.976], [-0.17, 6.521, 17.003], [6.938, 8.918, 23.447], [-0.063, 8.915, 23.442], [6.756, 4.937, 19.091], [1.688, 1.178, 21.684], [0.518, 9.594, 15.05], [3.284, 7.594, 19.836], [3.436, 6.108, 23.504], [8.509, 3.876, 19.311], [8.689, 1.182, 21.684], [1.343, 7.873, 17.472], [0.092, -0.267, 19.684], [8.924, 8.94, 19.423], [3.438, 2.299, 21.974], [5.2, -0.193, 15.585], [5.672, -0.391, 17.749], [1.697, 9.052, 19.306], [1.688, 4.959, 23.077], [5.188, 3.714, 21.49], [3.437, 0.858, 23.5], [3.439, 8.917, 23.449], [3.162, 6.586, 17.915], [6.937, 0.86, 23.497], [8.686, 8.959, 21.489], [-0.109, 2.972, 19.745], [5.015, 8.731, 19.172], [8.689, 3.708, 21.488], [-0.062, 0.857, 23.503], [1.794, 2.526, 17.917], [2.316, 9.31, 16.111], [9.176, 5.342, 18.204], [8.688, 4.961, 23.071], [10.243, 3.606, 14.971], [-0.061, 7.545, 21.971], [1.69, 3.707, 21.493], [5.009, 5.105, 16.065], [7.294, 6.499, 17.538], [3.965, 8.834, 15.114], [1.308, 5.949, 14.031], [-0.15, 1.259, 18.202], [3.618, 4.994, 19.156], [9.668, 0.744, 16.21], [9.005, 7.961, 17.697], [8.466, 2.484, 15.343], [0.929, 6.641, 15.129], [6.236, 4.836, 16.007], [9.695, 0.77, 13.962], [2.899, 5.432, 11.488], [1.677, 4.639, 14.005], [1.346, 2.331, 13.745], [5.049, 2.408, 17.948], [-0.34, 0.133, 15.12], [9.484, 7.469, 13.767], [5.893, 0.076, 13.786], [0.894, 3.539, 14.306]]}, "run_times": ["melt and quench of 2 cells with the learned potential PET-MAD, 64 runs (164 atoms): 2,114 to 5,485 s each on 4 vCPUs (AMD EPYC, Intel Xeon).", "r²SCAN relaxation, 128 runs (164 atoms): 118 to 1,173 s each on 16 vCPUs (AMD EPYC, Intel Xeon).", "HSE06 single point, 4 runs (164 atoms): 602 to 1,145 s each on 16 vCPUs (Intel Xeon)."]}